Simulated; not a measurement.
{"formula": "Rb2UTaO6", "space_group": "Fm-3m", "property": "band gap", "method": {"name": "HSE06, without phonons or spin–orbit coupling", "program": "dft", "known_error": "We have no test on such magnets, and in our tests on four magnetic dioxides of actinides HSE06 missed the measured gap by 0.3 eV on average."}, "notes": ["Whether the gap is direct is judged in the zone of the magnetic cell, which is twice as large as the crystal's primitive cell and folds its bands.", "Spin–orbit coupling, which is left out, splits a partly filled f shell, and may change this gap markedly.", "The remaining notes are on the crystal's structure and ground state.", "The ground state's moments on uranium are the spins alone, without the orbital moments that spin–orbit coupling brings. The real moments on uranium, and their order, may be quite different, or they may vanish.", "r²SCAN+U can choose the wrong magnetic order, or give one to a crystal that really has none."], "values": {"band_gap_eV": 3.81, "gap_type": "direct", "least_direct_gap_eV": 3.81, "band_gap_with_spin_orbit_eV": null, "sizes_of_the_largest_moments_within_atomic_spheres_μB": {"U": 0.9}}, "structure": {"cell": {"a": 8.371}, "sites": [["Rb", "8c", 0.25, 0.25, 0.25], ["U", "4a", 0, 0, 0], ["Ta", "4b", 0.5, 0.5, 0.5], ["O", "24e", 0.2601, 0, 0]], "relaxed_in": "r²SCAN+U (U = 1 eV on uranium)", "starting_structure": "a calculated one from the Alexandria database"}, "ground_state": {"method": "r²SCAN+U", "program": "dft", "energy_above_hull_meV_per_atom": 12, "band_gap_eV": 2.56, "band_gap_with_spin_orbit_eV": 2.22, "magnetic_order": "antiferromagnetic"}, "notes_on_the_results": {"notes": ["HSE06 with spin–orbit coupling isn't set up here for magnets. The change that the coupling makes in r²SCAN+U would leave a gap of 3.48 eV, but what it does to this partly filled shell there needn't hold in HSE06."]}, "run_times": {"this_property": ["HSE06 single point with band energies, 2 runs (20 atoms, 36 k-points, bands at 3 k-points, spin-polarised): 2.4 min each on 16 vCPUs (Intel Xeon).", "PBEsol+U single point, 2 runs (20 atoms, 16 k-points, spin-polarised): 8 to 11 s each on 4 vCPUs (Intel Xeon).", "PBEsol+U search for the lowest filling of the orbitals (20 atoms, 16 k-points, spin-polarised, light settings): 39 s on 4 vCPUs (Intel Xeon).", "Together these used 81 vCPU-minutes."]}}